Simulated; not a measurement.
{"formula": "Ag4SbSe5", "space_group": "I4/m", "property": "plasma frequency and Fermi velocity", "method": {"name": "r²SCAN", "program": "The DFT code and BoltzTraP2 26.3.1", "known_error": "In our tests on 28 metals, its plasma frequencies missed the measured ones by 13% in the median and were mostly too high, most of all in the magnets Fe and FeSn, at 1.7 and 2.6 times the measured."}, "notes": ["BoltzTraP2 interpolated the bands from 1155 irreducible k-points. The sums over the Fermi surface are at 300 K, without spin–orbit coupling. The plasma frequency is Drude's, unscreened. All electrons are taken to have one mean free path λ, which isn't calculated. Correlations that make electrons heavier are left out."], "structure": {"cell": {"a": 8.867, "c": 5.528}, "sites": [["Ag", "8h", 0.2049, 0.3936, 0], ["Sb", "2a", 0, 0, 0], ["Se", "2b", 0, 0, 0.5], ["Se", "8h", 0.0864, 0.7004, 0]], "relaxed_in": "r²SCAN", "starting_structure": "a calculated one from the Alexandria database"}, "values": {"plasma_frequency_eV": 3.71, "rms_fermi_velocity_1e5_m_per_s": 4.88, "resistivity_times_mean_free_path_1e-16_ohm_m2": 18.6, "lowest_plasma_frequency_eV": 3.07, "highest_plasma_frequency_eV": 4.72, "resistivity_times_mean_free_path_along_best_axis_1e-16_ohm_m2": 12.5, "resistivity_times_mean_free_path_along_worst_axis_1e-16_ohm_m2": 24.7}, "ground_state": {"method": "r²SCAN", "program": "dft", "energy_above_hull_meV_per_atom": 27, "magnetic_order": "none"}, "notes_on_the_results": {"notes": ["The plasma frequency is 3.07 eV in the ab plane and 4.72 along c, with a root mean square of 3.71. On their own k-mesh, these sums have 0.48 states per eV and atom at the Fermi level.", "The resistivity times λ is 24.7 × 10⁻¹⁶ Ω m² in the ab plane and 12.5 along c, with a harmonic mean of 18.6."]}, "run_times": {"this_property": ["r²SCAN single point with band energies, 7 runs (10 atoms, 256 k-points): from 9 s (bands at 56 k-points) to 40 s (bands at 1,155 k-points) on 16 vCPUs (AMD EPYC), summing to 2.5 min.", "BoltzTraP2, band interpolation and Boltzmann transport, 4 runs (10 atoms, 5 bands): from 3 s (56 irreducible k-points) to 7 s (1,155 irreducible k-points) on 4 vCPUs (Intel Xeon), summing to 16 s.", "Together these used 41 vCPU-minutes."]}}